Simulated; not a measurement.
{"formula": "C32H30N6O6V2", "space_group": "P-1", "property": "relaxed structure and formation energy", "method": {"name": "r²SCAN+rVV10", "program": "dft", "known_error": "On molecular and organic crystals with hydrogen in our tests, none with a Hubbard U, it put 14 formation energies 0.1 eV per atom below their measured enthalpies, and made volumes 5% too small, on average. Its competing phases and elements may have used any of our builds. Put on one zero, their energies agreed within 0.13 meV per atom in nine of ten, but about one magnetic run in fifty ended in another state."}, "notes": ["The hull is built from a list of measured and predicted phases of these elements, in the same method. Most of those were relaxed by a learned potential and then loosely by DFT, which in a few left the potential's cell as it was.", "In our tests the cohesive energies of 22 transition metals missed by 0.4 eV per atom on average, and a compound carries its elements' errors in proportion.", "The formation energy leaves out zero-point energy, which matters with so much hydrogen.", "The cohesive energy is relative to free atoms, and not to free molecules.", "An organic compound can lie far above the hull and still keep, since its bonds change only over high barriers.", "The groups are judged by their atoms' distances, and leave out bonds to metals.", "A label such as N1 counts that element's sites, in the structure's order.", "The formation energy is relative to N₂ molecules, H₂ molecules, bcc V, graphite and O₂ molecules.", "Our list of phases has no other structure of this formula, so none was compared.", "In a crystal of molecules, the gap in r²SCAN+rVV10 was typically 35 to 45% narrower than by G₀W₀ in our tests."], "structure": {"cell": {"a": 6.494, "b": 9.997, "c": 11.687, "alpha": 98.42, "beta": 101.59, "gamma": 101.95}, "sites": [["N", "2i", 0.1273, 0.2505, 0.0686], ["N", "2i", 0.2397, 0.1077, 0.2458], ["N", "2i", 0.2803, 0.3884, 0.2994], ["H", "2i", 0.0411, 0.6106, 0.9898], ["H", "2i", 0.0141, 0.9183, 0.2069], ["H", "2i", 0.1764, 0.8142, 0.4433], ["H", "2i", 0.1432, 0.551, 0.2692], ["H", "2i", 0.1735, 0.344, 0.5654], ["H", "2i", 0.1966, 0.4605, 0.8723], ["H", "2i", 0.1795, 0.9817, 0.0773], ["H", "2i", 0.2003, 0.6001, 0.5818], ["H", "2i", 0.273, 0.9138, 0.2895], ["H", "2i", 0.3992, 0.175, 0.425], ["H", "2i", 0.423, 0.8384, 0.67], ["H", "2i", 0.4594, 0.0517, 0.1439], ["H", "2i", 0.4374, 0.8287, 0.0083], ["H", "2i", 0.5077, 0.3512, 0.8659], ["H", "2i", 0.4931, 0.7341, 0.3564], ["V", "2i", 0.037, 0.7805, 0.7906], ["C", "2i", 0.0248, 0.8995, 0.5727], ["C", "2i", 0.0753, 0.9933, 0.3943], ["C", "2i", 0.0936, 0.3441, 1], ["C", "2i", 0.0986, 0.897, 0.4677], ["C", "2i", 0.1504, 0.9754, 0.2808], ["C", "2i", 0.2242, 0.3813, 0.9241], ["C", "2i", 0.2889, 0.1878, 0.062], ["C", "2i", 0.2941, 0.5247, 0.305], ["C", "2i", 0.2995, 0.0745, 0.1314], ["C", "2i", 0.3269, 0.4193, 0.604], ["C", "2i", 0.3411, 0.5604, 0.611], ["C", "2i", 0.398, 0.3203, 0.9212], ["C", "2i", 0.43, 0.2216, 0.9899], ["C", "2i", 0.4283, 0.1932, 0.3387], ["C", "2i", 0.4582, 0.3463, 0.3406], ["C", "2i", 0.4871, 0.6244, 0.3533], ["O", "2i", 0.0467, 0.7976, 0.6327], ["O", "2i", 0.1561, 0.6549, 0.8126], ["O", "2i", 0.1993, 0.9266, 0.8688]], "relaxed_in": "r²SCAN+rVV10", "before_relaxation": {"source": "a measured one from the Crystallography Open Database", "space_group": "P-1", "cell": {"a": 6.566, "b": 10.081, "c": 11.778, "alpha": 97.64, "beta": 101.98, "gamma": 102.25}, "sites": [["N", "2i", 0.1304, 0.2514, 0.0697], ["N", "2i", 0.2408, 0.1092, 0.2472], ["N", "2i", 0.2826, 0.3871, 0.2995], ["H", "2i", 0.0161, 0.6145, 0.9975], ["H", "2i", 0.0331, 0.922, 0.2205], ["H", "2i", 0.1658, 0.8298, 0.4479], ["H", "2i", 0.1757, 0.552, 0.2756], ["H", "2i", 0.1951, 0.3588, 0.5717], ["H", "2i", 0.2013, 0.4436, 0.8762], ["H", "2i", 0.2045, 0.9894, 0.0883], ["H", "2i", 0.2211, 0.5937, 0.5863], ["H", "2i", 0.2627, 0.926, 0.2943], ["H", "2i", 0.4121, 0.1749, 0.4157], ["H", "2i", 0.4431, 0.8327, 0.6741], ["H", "2i", 0.4457, 0.0628, 0.1498], ["H", "2i", 0.4612, 0.8216, 0.0116], ["H", "2i", 0.4871, 0.3411, 0.8724], ["H", "2i", 0.496, 0.7156, 0.3603], ["V", "2i", 0.0314, 0.7804, 0.7907], ["C", "2i", 0.0222, 0.8994, 0.5725], ["C", "2i", 0.0769, 0.9949, 0.3957], ["C", "2i", 0.0971, 0.3441, 0.9998], ["C", "2i", 0.0982, 0.8984, 0.4686], ["C", "2i", 0.1526, 0.977, 0.2838], ["C", "2i", 0.2268, 0.3796, 0.924], ["C", "2i", 0.2885, 0.188, 0.063], ["C", "2i", 0.2981, 0.523, 0.3055], ["C", "2i", 0.3007, 0.0754, 0.1338], ["C", "2i", 0.3266, 0.4224, 0.6042], ["C", "2i", 0.3421, 0.5615, 0.6122], ["C", "2i", 0.3956, 0.3174, 0.9211], ["C", "2i", 0.4268, 0.2212, 0.9901], ["C", "2i", 0.4289, 0.1938, 0.3391], ["C", "2i", 0.4586, 0.3468, 0.3404], ["C", "2i", 0.4903, 0.622, 0.3549], ["O", "2i", 0.0451, 0.7973, 0.6332], ["O", "2i", 0.1502, 0.6567, 0.814], ["O", "2i", 0.1956, 0.9253, 0.869]]}}, "values": {"formation_energy_eV_per_atom": -0.254, "energy_above_hull_meV_per_atom": 196, "cohesive_energy_eV_per_atom": 5.16, "band_gap_eV": 2.09, "gap_is_direct": false, "least_direct_gap_eV": 2.15, "density_g_per_cm3": 1.62, "volume_Å3_per_atom": 9.38, "magnetic_order": "none", "covalent_groups_of_non_metals_per_formula_unit": {"C32H30N6O2": 1}, "dimensions_of_bonding": 0, "is_polar": false, "nearest_neighbours_Å": {"H–C": 1.08, "C–O": 1.33, "N–C": 1.33, "C–C": 1.38, "V–O": 1.63}, "neighbours": {"N1 and N3": "2 C at 1.33 to 1.34 Å (119° apart) and 1 V at 2.16 to 2.32 Å", "N2": "3 C (1 at 1.47 and 2 at 1.48 Å) and 1 V at 2.31 Å", "H1, H2, H3, H4, H5, H6, H7, H8, H9, H10, H11, H12, H13, H14 and H15": "1 C at 1.08 to 1.10 Å", "V": "3 O (2 at 1.63 and 1 at 1.89 Å, the nearest two 108° apart) and 3 N (1 at 2.16, 1 at 2.31 and 1 at 2.32 Å) [VO₃N₃ octahedron, uneven bonds, angles 72 to 108°]", "C1": "1 O at 1.33 Å and 2 C at 1.40 and 1.41 Å", "C2": "3 C (1 at 1.39, 1 at 1.41 and 1 at 1.50 Å)", "C3 and C8": "1 H at 1.08 to 1.09 Å, 1 N at 1.34 Å and 1 C at 1.38 Å (N–C–C 122°)", "C4, C6, C10, C11, C12, C13 and C16": "1 H at 1.08 to 1.09 Å and 2 C at 1.38 to 1.40 Å (C–C–C 118 to 123°)", "C5, C9 and C14": "2 H at 1.09 to 1.10 Å (107 to 108° apart), 1 N at 1.47 to 1.48 Å and 1 C at 1.49 to 1.50 Å (N–C–C 112 to 114°)", "C7 and C15": "1 N at 1.33 to 1.34 Å and 2 C at 1.39 to 1.50 Å", "O1": "1 C at 1.33 Å and 1 V at 1.89 Å (C–O–V 132°)", "O2 and O3": "1 V at 1.63 Å"}, "lowest_mixture_of_other_formulas": [{"formula": "C", "share_of_atoms": 0.397}, {"formula": "NH3", "space_group": "P2_13", "share_of_atoms": 0.21, "formation_energy_eV_per_atom": -0.365, "structure_is_from": "the Materials Project"}, {"formula": "NH3·H2O", "space_group": "Pbca", "share_of_atoms": 0.184, "formation_energy_eV_per_atom": -0.675}, {"formula": "CH4", "space_group": "I-43m", "share_of_atoms": 0.121, "formation_energy_eV_per_atom": -0.258, "structure_is_from": "the Materials Project"}, {"formula": "V3O5(OH)", "space_group": "P2_1/c", "share_of_atoms": 0.088, "formation_energy_eV_per_atom": -2.485, "structure_is_by_analogy": true}], "energy_above_that_mixture_meV_per_atom": 196}, "measured": ["Measured at 100 K: a = 6.566 Å, b = 10.081 Å, c = 11.778 Å, α = 97.64°, β = 101.98° and γ = 102.25° (Stylianou et al., Inorganic chemistry, 2015; COD 4343982). The relaxed volume is 2.6% smaller. In the measured cell, the relaxed fractional coordinates put every atom but H within 0.06 Å of its measured place, and every H within 0.22 Å. A measured place of H is often rough, above all where it was found with X-rays, which hardly see H and put it too near the atom that it is bonded to."], "notes_on_the_results": {"notes": ["DFT reaches this structure both by itself and after a learned potential has taken the relaxation's first steps. No distortion of lower symmetry was looked for, except any that an order of spins or orbitals brings, so the crystal may be unstable against one.", "The strongest bonds, judged by their lengths, form separate V₂C₃₂O₆N₆H₃₀ groups, and the shortest contact between those is H–O at 2.21 Å. Between atoms other than H it is C–O at 2.97 Å.", "No moments survive from a start with parallel spins.", "The band gap is indirect, from the zone-boundary point k = (0.5, 0, −0.5) to the zone-boundary point k = (0, 0.5, −0.5). The least direct gap lies at the zone-boundary point k = (0, 0.5, −0.5). Here k is in the reciprocal axes of the conventional cell."]}, "run_times": {"relaxation_and_ground_state": ["The learned potential PET-OMat, first guess at the structure, which DFT may not use (76 atoms): 46 s on 4 vCPUs (AMD EPYC).", "r²SCAN+rVV10 single point, 2 runs (76 atoms, spin-polarised): 51 s (18 k-points) and 53 s (16 k-points) on 16 vCPUs (Intel Xeon).", "r²SCAN+rVV10 relaxation, 4 runs (76 atoms): from 25 s (18 k-points, 2 steps) to 2.6 min (16 k-points, 14 steps) on 16 vCPUs (Intel Xeon), summing to 4.9 min.", "r²SCAN+rVV10 single point with band energies, 2 runs (76 atoms, 18 k-points): 49 s (bands at 59 k-points) and 66 s (bands at 87 k-points) on 16 vCPUs (Intel Xeon).", "Together these used 2.3 vCPU-hours."]}}